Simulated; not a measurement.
{"formula": "Cs3Cd2GeBr9", "space_group": "P-3m1", "property": "spin–orbit splittings at the band edges", "method": {"name": "r²SCAN with spin–orbit coupling", "program": "dft", "known_error": "In our tests on 11 semiconductors with no atom heavier than tellurium, r²SCAN's split-off energies were typically 5% under the measured ones (in Carrier and Wei, arXiv:cond-mat/0403409), while its gaps are usually too narrow, and its spin splittings have had only one test against measurement (Sakano et al., arXiv:1205.3005)."}, "notes": ["The bands, and so the gap, were made self-consistent with spin–orbit coupling, with no atom moved.", "The crystal has an inversion, which with time reversal keeps every level twofold, so no band's spins are split.", "The remaining notes are on the crystal's structure and ground state.", "The gap of a halide in r²SCAN+rVV10 is typically 25 to 35% too narrow, by our tests."], "structure": {"cell": {"a": 7.774, "c": 9.519}, "sites": [["Cs", "1a", 0, 0, 0], ["Cs", "2d", "1/3", "2/3", 0.3332], ["Cd", "2d", "1/3", "2/3", 0.8332], ["Ge", "1b", 0, 0, 0.5], ["Br", "3e", 0.5, 0, 0], ["Br", "6i", 0.1667, 0.8333, 0.6664]], "relaxed_in": "r²SCAN+rVV10", "starting_structure": "a calculated one from the Alexandria database"}, "values": {"r²SCAN_gap_without_the_coupling_eV": 1.27, "r²SCAN_gap_with_the_coupling_eV": 1.25, "valence_top_at": "H", "conduction_bottom_at": "A", "valence_spin_splitting_meV": 0, "valence_spin_splitting_coefficient_α_eV_Å": 0, "conduction_spin_splitting_meV": 0, "conduction_spin_splitting_coefficient_α_eV_Å": 0}, "ground_state": {"method": "r²SCAN+rVV10", "program": "dft", "energy_above_hull_meV_per_atom": 16, "magnetic_order": "none"}, "notes_on_the_results": {"notes": ["Without the coupling, neither edge is a threefold level that lies clear of the other bands, so no split-off energy is given."]}, "run_times": {"this_property": ["r²SCAN single point, 2 runs (15 atoms): 14 s (18 k-points) and 36 s (100 k-points) on 4 vCPUs (Intel Xeon).", "r²SCAN single point with band energies, 2 runs (15 atoms, 18 k-points): 12 s (bands at 43 k-points) and 25 s (bands at 45 k-points) on 16 vCPUs (Intel Xeon).", "r²SCAN+SOC single point with band energies (15 atoms, 18 k-points, with a search for the band edges over many further k-points): 22 s on 16 vCPUs (Intel Xeon).", "Together these used 19 vCPU-minutes."]}}